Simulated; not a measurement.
{"formula": "Ge4P3", "space_group": "R-3m", "property": "Bader charges", "method": {"name": "r²SCAN+rVV10, with Bader's analysis of the density", "program": "our DFT code", "known_error": "In our tests on over 100 crystals, our DFT code's and VASP's mean charges of an element differed by 0.01 e in the median, and by about 0.3 e at most, in perchlorates, where our DFT code's match a calculation with all the electrons."}, "notes": ["Sites are numbered by element in the order of the structure's list, and are given only where an element's atoms differ by 0.05 e or more.", "A Bader charge is not an oxidation state: in a salt it's usually smaller, and in an alloy it also counts how the atoms share the space.", "Our own script averages the atoms' charges, and gives any maximum of the density on a bond between two like atoms of a non-metal or metalloid to those atoms.", "Electrons between the atoms, as in an electride, count as an atom's unless the density has a maximum there."], "values": {"mean_charges_e": {"Ge": 0.53, "P": -0.7}, "charges_of_unlike_sites_e": {"Ge1": 0.44, "Ge2": 0.62, "P1": -0.75, "P2": -0.68}, "mean_basin_volumes_Å3": {"Ge": 16.5, "P": 19.9}}, "structure": {"cell": {"a": 3.664, "c": 32.432}, "sites": [["Ge", "6c", 0, 0, 0.135], ["Ge", "6c", 0, 0, 0.2897], ["P", "3a", 0, 0, 0], ["P", "6c", 0, 0, 0.4307]], "relaxed_in": "r²SCAN+rVV10", "starting_structure": "a calculated one from the Alexandria database"}, "ground_state": {"method": "r²SCAN+rVV10", "program": "our DFT code", "energy_above_hull_meV_per_atom": 120, "magnetic_order": "none"}, "run_times": {"this_property": ["Our DFT code, r²SCAN+rVV10 single point with Bader charges (7 atoms, 784 k-points): 13 s on 4 vCPUs (AMD EPYC)."]}}